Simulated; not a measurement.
{"material": "amorphous Al₆₈Mg₃₂ oxynitride with 17% N", "family": "amorphous high-κ oxides", "design": {"base": "Al", "second": "Mg", "second_percent": 32, "third": null, "third_percent": 0, "fourth": null, "fourth_percent": 0, "nitrogen": 17}, "nominal_atomic_percent": {"Al": 30.42, "Mg": 14.32, "N": 9.39, "O": 45.86}, "method": "One cell of this glass, which learned potentials quenched from the melt and DFT then relaxed. One cell's values scatter about the glass's. Springs kept the hot anions from pairing. So fast a quench leaves more disorder than a real glass has, and the composition may really crystallise or unmix. VASP then calculated the cells in r²SCAN+rVV10 at one k-point, without spin. A cell counts as relaxed if no force is over 0.15 eV/Å. A learned potential proposes how the ions follow a strain or a field, and directions in which it slides are pinned. That can leave one cell's modulus a fifth too high. The moduli are Voigt's averages, an upper bound. Neighbours are counted within 1.32 times the cation's usual distance to its three nearest anions, and their means are over the cations. The mean bond length averages each kind of bond's median. The formation energy is from the elements' crystals and molecules, whose runs had their own cutoff and k-meshes, with no correction. The electrons' responses are plain r²SCAN's. The spectrum is of independent electrons on a finer mesh, with the empty bands raised by HSE06's shift. Tauc's line is fitted where α is 30,000 to 200,000 per cm, and no gap is given where it ends well below the cells' lowest transitions. The index is at 633 nm, from ε∞ in a finite field, with that spectrum's dispersion.", "check_against_measurements": {"summary": "Against measurements on dense films and bulk glasses of oxides and oxynitrides, this method's mean error, and its root-mean-square error in a change, were: density 1% low and 5% (45 cases); Young's modulus 18% low and 21% (29 cases); index 1% high and 3% (34 cases); dielectric constant κ 3% low and 37% (76 cases); Tauc gap 13% low and 23% (31 cases, and 1 with no value). Over amorphous materials of all sorts, they were 1% high and 2% for 50 bond lengths, and 1% high and 13% for 53 coordination numbers. No formation energy or thermal conductivity was compared.", "properties": {"density": {"bar": "met", "least_change_taken_as_resolved": "12%"}, "Young's modulus": {"bar": "missed, with an error in a change of 21% (23% among films), against a bar of 11% and 64% for predicting no change", "least_change_taken_as_resolved": "26%"}, "refractive index": {"bar": "missed, with an error in a change of 4.1% among films, against a bar of 3.5% and 19% for predicting no change", "least_change_taken_as_resolved": "7%"}, "dielectric constant κ": {"bar": "missed, with an error in a change of 37% (45% among films), against a bar of 15% and 90% for predicting no change", "least_change_taken_as_resolved": "57%"}, "Tauc gap": {"bar": "missed, with an error in a change of 23%, against a bar of 9% and 39% for predicting no change", "least_change_taken_as_resolved": "26%"}, "mean bond length": {"bar": "missed, with an error in a change of 2.7% among films, against a bar of 2% and 22% for predicting no change", "least_change_taken_as_resolved": "4%"}, "mean coordination number": {"bar": "missed, with an error in a change of 13% (15% among films), against a bar of 10% and 69% for predicting no change", "least_change_taken_as_resolved": "17%"}}}, "atoms_in_the_cell": {"Al": 29, "Mg": 14, "N": 9, "O": 44}, "density_g_per_cm3": 2.926, "youngs_modulus_gpa": 149.515, "mean_coordination": 4.326, "mean_bond_length_angstrom": 1.891, "formation_energy_ev_per_atom": -2.792, "static_dielectric_constant": 8.361, "refractive_index": 1.721, "tauc_gap_ev": 4.591, "bulk_modulus_gpa": 110.99, "shear_modulus_gpa": 58.611, "electronic_dielectric_constant": 2.898, "hse06_gap_between_levels_at_gamma_ev": 3.651, "failures": [], "structure_from_the_learned_potential": {"cubic_cell_side_angstrom": 10.358, "positions_angstrom": {"Al": [[4.288, 7.86, 2.595], [1.876, 3.363, 7.357], [7.025, 6.067, 8.192], [3.455, 9.758, 8.404], [9.572, 9.604, 4.378], [0.648, 8.726, 9.365], [8.227, 4.871, 5.93], [0.359, 0.379, 6.57], [3.149, 2.497, 4.628], [8.608, 5.84, 1.359], [9.618, 3.078, 0.491], [7.151, 7.79, 5.561], [8.209, 8.43, 10.036], [8.668, 3.942, 3.502], [3.758, 4.729, 2.559], [4.059, 9.611, 5.293], [1.632, 8.174, 4.583], [4.726, 2.468, 7.927], [2.084, 6.502, 0.785], [7.691, 1.281, 2.71], [4.668, 2.293, 1.917], [6.446, 5.739, 3.316], [5.861, 3.08, 4.716], [1.718, 6.313, 7.149], [7.567, 2.881, 8.324], [0.491, 1.786, 2.329], [7.296, 8.532, 2.462], [4.608, 7.727, 7.133], [1.952, 0.757, 0.509]], "Mg": [[10.122, 6.242, 4.391], [6.165, 10.097, 7.915], [2.695, 0.172, 3.132], [3.949, 5.221, 8.729], [2.356, 3.828, 0.269], [7.756, 0.749, 5.662], [9.489, 8.051, 7.039], [5.747, 0.033, 0.607], [8.801, 0.495, 9.018], [6.046, 4.279, 0.23], [9.821, 5.528, 8.715], [10.065, 8.787, 1.722], [0.478, 2.676, 5.219], [5.158, 7.584, 0.073]], "N": [[1.005, 2.358, 0.588], [5.638, 8.772, 1.75], [4.39, 3.229, 3.502], [8.276, 7.578, 1.228], [7.068, 4.473, 4.487], [8.408, 9.956, 2.941], [3.265, 8.654, 3.904], [8.001, 4.57, 7.709], [9.107, 2.532, 2.336]], "O": [[6.928, 7.385, 3.853], [3.233, 9.063, 6.795], [0.658, 7.377, 8.133], [0.873, 9.539, 5.407], [4.286, 3.805, 0.994], [4.525, 0.772, 8.36], [1.61, 2.033, 3.664], [1.326, 6.714, 5.483], [7.102, 9.752, 9.59], [2.295, 3.547, 5.678], [0.093, 8.122, 3.597], [3.513, 7.418, 1.082], [8.659, 2.334, 9.609], [8.299, 7.269, 8.657], [3.265, 3.333, 8.447], [2.376, 5.533, 9.745], [5.115, 2.797, 6.27], [2.164, 5.165, 2.012], [8.66, 6.615, 5.819], [6.28, 1.643, 1.593], [4.726, 6.106, 3.086], [3.48, 6.39, 7.265], [3.579, 0.982, 1.334], [6.188, 6.862, 6.827], [6.997, 5.075, 1.733], [2.084, 9.931, 9.5], [9.647, 1.0, 5.233], [0.998, 1.87, 7.12], [9.363, 5.414, 2.857], [9.628, 9.511, 10.222], [8.336, 9.136, 5.721], [5.956, 3.084, 9.034], [7.484, 1.255, 7.507], [0.905, 4.79, 7.602], [9.59, 4.098, 5.054], [4.747, 8.555, 8.743], [5.737, 5.906, 9.428], [0.847, 7.675, 0.482], [10.081, 9.797, 7.87], [9.417, 4.82, 0.152], [3.679, 0.839, 4.773], [5.642, 9.095, 6.022], [1.07, 0.074, 1.952], [6.899, 1.719, 4.257]]}}, "structure_relaxed_by_dft": {"cubic_cell_side_angstrom": 10.348, "positions_angstrom": {"Al": [[4.282, 7.855, 2.594], [1.878, 3.356, 7.346], [7.02, 6.059, 8.191], [3.451, 9.745, 8.398], [9.559, 9.593, 4.371], [0.641, 8.718, 9.353], [8.226, 4.867, 5.932], [0.353, 0.376, 6.565], [3.136, 2.489, 4.599], [8.602, 5.842, 1.359], [9.611, 3.081, 0.491], [7.153, 7.776, 5.559], [8.197, 8.424, 10.02], [8.652, 3.94, 3.494], [3.751, 4.728, 2.56], [4.047, 9.596, 5.282], [1.623, 8.164, 4.58], [4.728, 2.467, 7.934], [2.071, 6.497, 0.79], [7.688, 1.284, 2.7], [4.669, 2.294, 1.913], [6.44, 5.739, 3.32], [5.855, 3.087, 4.724], [1.723, 6.302, 7.144], [7.563, 2.878, 8.322], [0.479, 1.771, 2.318], [7.281, 8.534, 2.465], [4.608, 7.716, 7.12], [1.95, 0.76, 0.497]], "Mg": [[10.118, 6.22, 4.392], [6.159, 10.09, 7.902], [2.692, 0.161, 3.114], [3.943, 5.219, 8.736], [2.339, 3.831, 0.28], [7.745, 0.753, 5.65], [9.49, 8.043, 7.025], [5.732, 0.044, 0.6], [8.788, 0.496, 9.001], [6.045, 4.271, 0.242], [9.813, 5.523, 8.699], [10.049, 8.783, 1.72], [0.478, 2.673, 5.205], [5.159, 7.582, 0.08]], "N": [[0.997, 2.35, 0.582], [5.623, 8.786, 1.756], [4.392, 3.232, 3.501], [8.247, 7.577, 1.228], [7.063, 4.479, 4.494], [8.41, 9.953, 2.934], [3.253, 8.64, 3.9], [7.999, 4.565, 7.71], [9.101, 2.534, 2.325]], "O": [[6.922, 7.384, 3.854], [3.228, 9.052, 6.788], [0.666, 7.367, 8.125], [0.863, 9.526, 5.4], [4.276, 3.807, 0.996], [4.517, 0.77, 8.358], [1.608, 2.017, 3.647], [1.325, 6.703, 5.481], [7.087, 9.744, 9.576], [2.298, 3.529, 5.668], [0.09, 8.108, 3.592], [3.509, 7.404, 1.082], [8.655, 2.328, 9.601], [8.294, 7.266, 8.643], [3.263, 3.33, 8.441], [2.362, 5.529, 9.737], [5.15, 2.808, 6.292], [2.155, 5.162, 2.018], [8.661, 6.61, 5.816], [6.279, 1.647, 1.585], [4.722, 6.104, 3.08], [3.486, 6.373, 7.257], [3.579, 0.985, 1.321], [6.191, 6.857, 6.826], [6.997, 5.057, 1.744], [2.077, 9.918, 9.486], [9.636, 1.004, 5.231], [1.001, 1.861, 7.123], [9.355, 5.413, 2.854], [9.613, 9.507, 10.21], [8.327, 9.127, 5.718], [5.956, 3.073, 9.044], [7.482, 1.252, 7.498], [0.903, 4.778, 7.586], [9.585, 4.099, 5.046], [4.739, 8.539, 8.735], [5.735, 5.897, 9.431], [0.839, 7.672, 0.481], [10.07, 9.776, 7.863], [9.405, 4.822, 0.147], [3.684, 0.838, 4.756], [5.631, 9.079, 6.01], [1.072, 0.065, 1.937], [6.897, 1.732, 4.244]]}}, "run_times": ["melt and quench on the learned potential PET-MAD-S 1.6 (with VASP's single points, to correct its pressure), 6 runs (96 to 101 atoms): 5,294 to 5,699 s each on 4 vCPUs (AMD EPYC).", "r²SCAN+rVV10 relaxation in VASP, 6 runs (96 to 101 atoms): 172 to 317 s each on 16 vCPUs (AMD EPYC, Intel Xeon).", "r²SCAN response to a field in VASP, 4 runs (96 to 101 atoms): 393 to 835 s each on 16 vCPUs (AMD EPYC, Intel Xeon).", "r²SCAN+rVV10 force constants in VASP, 4 runs (96 to 101 atoms): 337 to 1,218 s each on 16 vCPUs (AMD EPYC, Intel Xeon).", "r²SCAN+rVV10 elastic constants in VASP, 6 runs (96 to 101 atoms): 493 to 762 s each on 16 vCPUs (AMD EPYC, Intel Xeon).", "HSE06 levels in VASP, 4 runs (96 to 101 atoms): 76 to 155 s each on 16 vCPUs (AMD EPYC, Intel Xeon).", "r²SCAN optical spectrum in VASP, 4 runs (96 to 101 atoms): 322 to 430 s each on 16 vCPUs (AMD EPYC)."]}